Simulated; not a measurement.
{"formula": "Bi2CoPd3O8", "space_group": "P-1", "property": "magnetic ground state among collinear orders", "method": {"name": "r²SCAN+U (U = 2.3 eV on Co)", "program": "dft", "known_error": "On oxides and halides with a U in our tests, it told rightly whether a magnet has a net moment or is an antiferromagnet in 158 of 184, missed measured ordered moments by 0.3 μB on average, and gave an order to 10 of 11 that really have none. Its competing phases and elements may have used any of our builds. Put on one zero, their energies agreed within 0.13 meV per atom in nine of ten, but about one magnetic run in fifty ended in another state."}, "notes": ["The values leave out spin–orbit coupling."], "caution": "Some of these results are doubtful; see the notes after them.", "values": {"magnetic_order": "none", "kind_of_order_is_decided_in_this_method": true, "net_moment_μB_per_formula_unit": 0.0, "list_of_orders": [{"order": "no moments", "energy_meV_per_magnetic_atom": 0}, {"order": "parallel spins (2.9 μB on Co)", "energy_meV_per_magnetic_atom": 906}, {"order": "spins opposed in all of the Co–Co pairs at 5.43 Å and all at 5.91 Å (2.9 μB on Co)", "energy_meV_per_magnetic_atom": 922}, {"order": "spins opposed in none of the Co–Co pairs at 5.43 Å and all at 5.91 Å (2.9 μB on Co)", "energy_meV_per_magnetic_atom": 926}]}, "structure": {"cell": {"a": 5.433, "b": 5.915, "c": 6.503, "alpha": 114.77, "beta": 96.78, "gamma": 109.14}, "sites": [["Bi", "2i", 0.3623, 0.7546, 0.6592], ["Co", "1a", 0, 0, 0], ["Pd", "1b", 0, 0, 0.5], ["Pd", "1c", 0, 0.5, 0], ["Pd", "1e", 0.5, 0.5, 0], ["O", "2i", 0.0213, 0.3534, 0.231], ["O", "2i", 0.1376, 0.903, 0.2199], ["O", "2i", 0.3405, 0.358, 0.6514], ["O", "2i", 0.3644, 0.1445, 0.9942]], "relaxed_in": "r²SCAN+U (U = 2.3 eV on Co)", "starting_structure": "a guess, made by putting other elements into another crystal's structure, and relaxing or resizing it with learned potentials"}, "ground_state": {"method": "r²SCAN+U", "program": "dft", "energy_above_hull_meV_per_atom": 0}, "notes_on_the_results": {"notes": ["By their coarse meshes of k-points, the list's energies can be several meV off.", "This is the lowest state found from 18 collinear starts. The list's distances and energies, per Co, are from rougher runs with fewer k-points, on the structure relaxed from parallel spins. With the two compared states relaxed and with the full k-points, this state lies 247 meV per Co below parallel spins. The list leaves out further states, from +926 up.", "A run that starts from free atoms' orbitals, with high parallel spins, ends instead in another metallic state with moments of 2.9 μB. That lies 65 meV per atom above the lowest state that a search of the orbitals finds, with both on a starting guess that a learned potential had relaxed and DFT hadn't.", "The ground state's Fermi level lies about 0.8 eV below a gap of about 0.5 eV, with 1 hole between them for every 14 atoms.", "The crystal comes out as a metal with its U, which suits insulators: a U favours moments, and an order of charges or orbitals that would open a gap can be missed."]}}